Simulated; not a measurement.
{"formula": "Hf2InN", "space_group": "R3m", "property": "electric field gradients and quadrupole couplings", "method": {"name": "r²SCAN", "program": "dft", "known_error": "In our tests on 74 crystals, 83 quadrupole couplings of various elements lay typically 10% from the measured ones, and within 25% four times in five, though small ones can be far off."}, "notes": ["The gradients are for atoms at rest. Vzz is the tensor's principal value of largest size. A coupling is the size of eQVzz/h, for the isotope's tabulated quadrupole moment Q (Stone, IAEA, INDC(NDS)-0833, 2021). A site's number counts its element's sites in the structure's order.", "Spin–orbit coupling is left out, which can move the gradients at and beside Hf and In. In our tests it moved some heavy elements' by next to nothing, and Bi's in Bi₂Se₃ by over half."], "caution": "Some of these results are doubtful; see the notes after them.", "structure": {"cell": {"a": 3.228, "c": 22.304}, "sites": [["Hf", "3a", 0, 0, 0], ["Hf", "3a", 0, 0, 0.2207], ["In", "3a", 0, 0, 0.4433], ["N", "3a", 0, 0, 0.6116]], "relaxed_in": "r²SCAN", "starting_structure": "a calculated one from the Alexandria database"}, "values": {"sites": {"Hf1": {"Vzz_1e21_V_per_m2": 9.87, "asymmetry": 0.0, "isotope": "177Hf", "quadrupole_coupling_size_MHz": 805, "highest_NQR_line_MHz": 172}, "Hf2": {"Vzz_1e21_V_per_m2": 10.3, "asymmetry": 0.0, "isotope": "177Hf", "quadrupole_coupling_size_MHz": 837, "highest_NQR_line_MHz": 179}, "In": {"Vzz_1e21_V_per_m2": -22.1, "asymmetry": 0.0, "Vzz_axis": "along c", "isotope": "115In", "quadrupole_coupling_size_MHz": 413, "highest_NQR_line_MHz": 68.9}, "N": {"Vzz_1e21_V_per_m2": -0.33, "asymmetry": 0.0, "isotope": "14N", "quadrupole_coupling_size_MHz": 0.161, "highest_NQR_line_MHz": 0.121}}}, "ground_state": {"method": "r²SCAN", "program": "dft", "energy_above_hull_meV_per_atom": 15, "magnetic_order": "none"}, "notes_on_the_results": {"notes": ["By Löwdin's projections, In's p orbital along the axis of Vzz holds 1.02 electrons, and the two across it 0.64 each on average. These counts move charge from anions to cations, so they compare only between sites with like neighbours, and to about 0.03 electron. In our tests such counts followed large changes of a gradient, but not always those of about 10%.", "At Hf1, Hf2 and N, a coarser mesh of k-points may change the gradient by up to a quarter, or by 0.04 × 10²¹ V/m² where it is small.", "The remaining notes are on the crystal's structure and ground state.", "The crystal lies 15 meV per atom above another structure of this formula, one built by analogy with a form of Zr₂InN, in space group P6_3/mmc."]}, "run_times": {"this_property": ["r²SCAN single point with electric field gradients (4 atoms, 17,150 k-points): 41 s on 16 vCPUs (AMD EPYC).", "r²SCAN single point with electric field gradients (4 atoms, 6,250 k-points): 52 s on 4 vCPUs (AMD EPYC).", "r²SCAN single point (4 atoms, 3,267 k-points): 57 s on 4 vCPUs (AMD EPYC).", "Together these used 18 vCPU-minutes."]}}